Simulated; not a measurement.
{"formula": "La8As4PSe3", "space_group": "R-3m", "property": "Bader charges", "method": {"name": "r²SCAN+rVV10, with Bader's analysis of the density", "program": "our DFT code", "known_error": "In our tests on over 100 crystals, our DFT code's and VASP's mean charges of an element differed by 0.01 e in the median, and by about 0.3 e at most, in perchlorates, where our DFT code's match a calculation with all the electrons."}, "notes": ["A Bader charge is not an oxidation state: in a salt it's usually smaller, and in an alloy it also counts how the atoms share the space.", "Our own script averages the atoms' charges, and gives any maximum of the density on a bond between two like atoms of a non-metal or metalloid to those atoms.", "Electrons between the atoms, as in an electride, count as an atom's unless the density has a maximum there."], "structure": {"cell": {"a": 8.662, "c": 21.181}, "sites": [["La", "6c", 0, 0, 0.2529], ["La", "18h", 0.1635, 0.8365, 0.5843], ["As", "3a", 0, 0, 0], ["As", "9e", 0.5, 0, 0], ["P", "3b", 0, 0, 0.5], ["Se", "9d", 0.5, 0, 0.5]], "relaxed_in": "r²SCAN+rVV10", "starting_structure": "a calculated one from the Alexandria database"}, "values": {"mean_charges_e": {"La": 1.64, "As": -1.75, "P": -1.81, "Se": -1.42}, "mean_basin_volumes_Å3": {"La": 23.0, "As": 34.9, "P": 33.9, "Se": 33.7}}, "ground_state": {"method": "r²SCAN+rVV10", "program": "our DFT code", "energy_above_hull_meV_per_atom": 6, "magnetic_order": "none"}, "run_times": {"this_property": ["Our DFT code, r²SCAN+rVV10 single point with Bader charges (16 atoms, 8×8×8 k-mesh): 45 s on 16 vCPUs (AMD EPYC)."]}}